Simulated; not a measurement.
{"formula": "Sc4AgAl12", "space_group": "Im-3m", "property": "plasma frequency and Fermi velocity", "method": {"name": "r²SCAN", "program": "The DFT code and BoltzTraP2 26.3.1", "known_error": "In our tests on 28 metals, its plasma frequencies missed the measured ones by 13% in the median and were mostly too high, most of all in the magnets Fe and FeSn, at 1.7 and 2.6 times the measured."}, "notes": ["BoltzTraP2 interpolated the bands from 455 irreducible k-points. The sums over the Fermi surface are at 300 K, without spin–orbit coupling. The plasma frequency is Drude's, unscreened. All electrons are taken to have one mean free path λ, which isn't calculated. Correlations that make electrons heavier are left out."], "structure": {"cell": {"a": 8.422}, "sites": [["Sc", "8c", 0.25, 0.25, 0.25], ["Ag", "2a", 0, 0, 0], ["Al", "12d", 0.25, 0, 0.5], ["Al", "12e", 0.2989, 0, 0]], "relaxed_in": "r²SCAN", "starting_structure": "a calculated one from the Alexandria database"}, "values": {"plasma_frequency_eV": 3.29, "rms_fermi_velocity_1e5_m_per_s": 4.85, "resistivity_times_mean_free_path_1e-16_ohm_m2": 23.6}, "ground_state": {"method": "r²SCAN", "program": "dft", "energy_above_hull_meV_per_atom": 73, "magnetic_order": "none"}, "notes_on_the_results": {"notes": ["On their own k-mesh, these sums have 0.31 states per eV and atom at the Fermi level."]}, "run_times": {"this_property": ["r²SCAN single point with band energies (17 atoms, 6×6×6 k-mesh, bands at 20 k-points): 12 s on 4 vCPUs (AMD EPYC).", "r²SCAN single point with band energies, 8 runs (17 atoms, 6×6×6 k-mesh): from 9 s (bands at 84 k-points) to 18 s (bands at 455 k-points) on 16 vCPUs (AMD EPYC), summing to 1.8 min.", "BoltzTraP2, band interpolation and Boltzmann transport, 5 runs (17 atoms): from 4 s (6 bands, 20 irreducible k-points) to 9 s (7 bands, 455 irreducible k-points) on 4 vCPUs (AMD EPYC), summing to 29 s.", "Together these used 32 vCPU-minutes."]}}